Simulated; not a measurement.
{"formula": "Y3AuIn2", "space_group": "P4/mmm", "property": "electric field gradients and quadrupole couplings", "method": {"name": "r²SCAN", "program": "our DFT code", "known_error": "These runs use's own PAW data, which differ from the ground state's."}, "notes": ["The gradients are for atoms at rest. Vzz is the tensor's principal value of largest size. A coupling is the size of eQVzz/h, for the isotope's tabulated quadrupole moment Q (Stone, IAEA, INDC(NDS)-0833, 2021). A site's number counts its element's sites in the structure's order.", "Spin–orbit coupling is left out, which can move the gradients at and beside Au and In. In our tests it moved some heavy elements' by next to nothing, and Bi's in Bi₂Se₃ by over half."], "caution": "Some of these results are doubtful; see the notes after them.", "values": {"sites": {"Y1": {"Vzz_1e21_V_per_m2": 0.27, "asymmetry": 0.0}, "Y2": {"Vzz_1e21_V_per_m2": 0.71, "asymmetry": 0.0}, "Au": {"Vzz_1e21_V_per_m2": 6.47, "asymmetry": 0.0, "Vzz_axis": "along c", "isotope": "197Au", "quadrupole_coupling_size_MHz": 85.6, "highest_NQR_line_MHz": 42.8}, "In": {"Vzz_1e21_V_per_m2": -8.72, "asymmetry": 0.0, "isotope": "115In", "quadrupole_coupling_size_MHz": 163, "highest_NQR_line_MHz": 27.1}}}, "structure": {"cell": {"a": 3.585, "c": 11.864}, "sites": [["Y", "1a", 0, 0, 0], ["Y", "2g", 0, 0, 0.3504], ["Au", "1d", 0.5, 0.5, 0.5], ["In", "2h", 0.5, 0.5, 0.1748]], "relaxed_in": "r²SCAN", "starting_structure": "a calculated one from the Alexandria database"}, "ground_state": {"method": "r²SCAN", "program": "our DFT code", "energy_above_hull_meV_per_atom": 29, "magnetic_order": "none"}, "repeats": [{"of": "a calculation of field gradients", "report": ["Electric field gradients at Au, by VASP in r²SCAN, for the crystal at rest. Vzz is the tensor's principal value of largest size, in 10²¹ V/m², and η its asymmetry. C_Q is the size of eQVzz/h, for ¹⁹⁷Au, which has spin 3/2 and Q = +547 mb. Every atom is held where it was in our DFT code's calculation of the field gradients.", "Au: Vzz = +7.15 along c and η = 0, so ¹⁹⁷Au has C_Q = 94.6 MHz and its NQR line at 47.3 MHz.", "Vzz at other sites: Y1 +0.18, Y2 +0.71, In −8.13.", "Spin–orbit coupling is left out, which can move the gradients at and beside Au and In.", "The number of sites follows from the structure, which the repeat holds, so it isn't checked.", "In our repeats of about 150 crystals, VASP's gradients of over 10²¹ V/m² at Os to Hg differed in size from those of our DFT code by a median 19%, and were the larger four times in five."]}], "notes_on_the_results": {"notes": ["By Löwdin's projections in our DFT code, Au's d orbitals hold 9.59 electrons, and dxy + dx²−y² − (dxz + dyz)/2 − dz² is −0.01, with z along the axis of Vzz. These counts move charge from anions to cations, so they compare only between sites with like neighbours, and to about 0.03 electron. A positive imbalance makes Vzz more positive, but uneven p orbitals, which aren't counted, often outweigh it.", "The gradient at Au is less sure than the known error says. Those of linear gold(I) were 11 to 38% too small, and those of square-planar gold(III) up to 1.9 mm/s off, most of all where the measured one is near zero.", "At Y1, Y2 and In, a coarser mesh of k-points may change the gradient by up to a quarter, or by 0.04 × 10²¹ V/m² where it is small."]}, "run_times": {"this_property": ["Our DFT code, r²SCAN single point with electric field gradients (6 atoms, 2,560 k-points): 49 s on 4 vCPUs (Intel Xeon).", "Our DFT code, r²SCAN single point with electric field gradients on a coarser k-mesh as a check (6 atoms, 1,296 k-points): 17 s on 4 vCPUs (Intel Xeon).", "Our DFT code, r²SCAN single point (6 atoms, 588 k-points): 14 s on 4 vCPUs (AMD EPYC).", "Together these used 5.3 vCPU-minutes."]}}